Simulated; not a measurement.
{"material": "amorphous SiO₂/largely crystalline HfO₂ with an oxide layer of 75% Po and 25% Lu", "family": "dipole layers between amorphous silica and largely crystalline hafnia", "design": {"dopant": "Lu", "codopant": "Po", "share": 75}, "added_cations_1e14_per_cm2": {"Lu": 1.81, "Po": 5.44}, "method": "Learned potentials made this structure. NEP89 quenched the two films, and PET-MAD relaxed them, and then, with every mass set to 25 u, melted the middle of the stack at 5000 K, held it at 3200 K for 4.5 ps, cooled it to 1400 K in 9 ps and then to 100 K, and relaxed it. r²SCAN at 500 eV (PAW, Γ point, dipole correction) then relaxed it for up to 12 steps, towards 0.12 eV/Å. Atoms tagged 0 stayed where the potentials put them, and those tagged 2 moved as one body. The undoped stacks' and crystalline oxides' values were calculated beforehand in the DFT code, with the same PAW files. A threshold shift is the vacuum step of a blank, which is the same stack with a layer of HfO₂, less this stack's.", "check_against_measurements": "This method missed its check: for six elements, differences between mean shifts were 0.32 V off, where 0.25 was allowed and predicting no change gives 0.44. That supports a large change's direction, and not its size. The other quantities are unchecked. No measured shift was compared for Lu. No measured shift was compared for Po.", "limits": "There is no silicon channel, gate metal or fixed charge, and the layer was put at the interface by hand. The potentials have no explicit long-range electrostatics. PET-MAD's energies favour large dipoles more than r²SCAN's do, so it probably exaggerates differences between layers. The slab's free faces can set its gap. The melt's height is fixed by an assumed volume for each oxide, which the added thickness mostly repeats.", "note": "This is one small glass. Its step scatters from glass to glass by 0.6 to 1.2 V, depending on the layer, so only the mean of many is a prediction. A state's shares are as the DFT code divides it among the atoms, and another division would give other shares.", "zero_of_the_shifts": "The blank only adds HfO₂ to HfO₂, which should shift nothing, yet its vacuum step lies 0.26 ± 0.05 V from that of the stack with no layer, for an unknown cause. So the zero of these shifts is unsure by about that much, and those from the blank were mostly more negative than the measured ones.", "threshold_shift_of_all_cells_V": {"mean": -0.796, "standard_error": 0.071, "cells": 125, "mean_from_the_stack_with_no_layer": -0.527}, "r2SCAN": {"vacuum_step_hafnia_less_silica_eV": 0.413, "slab_gap_eV": 1.889, "highest_filled_state_shares": {"O": 0.95, "Si": 0.0, "Hf": 0.05, "Po": 0.0, "Lu": 0.0}, "lowest_empty_state_shares": {"O": 0.48, "Si": 0.02, "Hf": 0.01, "Po": 0.48, "Lu": 0.01}, "threshold_shift_V": -1.42, "largest_force_left_eV_per_angstrom": 0.117, "dopants": {"Lu": {"effective_coordination_number": 5.75, "oxygen_bond_angstrom": 2.258, "share_of_its_oxygens_on_Si": 0.31, "share_of_its_oxygens_on_Hf": 0.77}, "Po": {"effective_coordination_number": 4.15, "oxygen_bond_angstrom": 2.104, "share_of_its_oxygens_on_Si": 0.22, "share_of_its_oxygens_on_Hf": 0.81}}, "Si_O_Si_bridges": 41, "oxygens_on_one_Si": 14, "O_O_bonds": 0}, "structure_from_the_learned_potentials": {"cell_angstrom": [10.5, 10.5, 30.0], "elements": "O Si O Si O O O O O O Si O Si O O O O Si O Si O O O Si O O Si O O O O Si Si Si O O Si O Si O O O O O O O Si Si Si O Si O Si Si O Si O O O O Si O Si Si O O O O O O Si O O Hf O O Hf Hf Hf Hf O Hf O O Hf O Hf Hf Hf Hf O Hf O O O Hf O O Hf Hf O O O O O O O O O O O Hf Hf O O O O O Hf O Hf Hf O Hf Hf O O O Hf O O O O O O O Hf O O O O O O O Po O O Po O O Po O O O Lu O Lu Po O O O Po Po O O O O", "tags": "01110011101001001010010001100110000011100011000111010000011110111111101121121222211212222111122112211222212212121121222121121112222112111112121111111111111111111111111", "positions_angstrom": [[3.092, 1.121, 7.847], [2.803, 9.5, 10.811], [5.204, 5.879, 10.138], [7.352, 8.18, 11.393], [2.183, 6.984, 6.055], [3.866, 6.94, 8.096], [10.097, 3.949, 10.081], [2.076, 9.673, 12.21], [1.597, 2.258, 9.776], [9.058, 6.115, 8.765], [4.978, 0.5, 12.001], [5.565, 9.463, 7.688], [1.804, 0.98, 8.812], [0.471, 6.858, 11.12], [3.583, 2.873, 6.033], [0.832, 9.074, 6.694], [10.266, 10.454, 13.644], [8.568, 6.41, 7.254], [1.889, 10.161, 9.674], [7.041, 9.083, 8.25], [3.903, 4.361, 8.33], [1.63, 3.805, 11.831], [1.005, 6.893, 8.367], [4.42, 4.039, 6.815], [9.868, 6.897, 6.365], [0.304, 7.788, 13.732], [7.048, 1.235, 13.642], [9.535, 0.22, 5.686], [8.294, 2.97, 8.315], [0.402, 2.305, 14.582], [6.285, 8.559, 12.541], [8.001, 0.454, 6.219], [0.483, 0.132, 6.421], [3.167, 1.306, 6.242], [6.786, 10.088, 5.481], [8.024, 4.979, 6.632], [9.986, 7.215, 12.414], [6.924, 5.267, 18.122], [5.081, 3.175, 12.891], [7.524, 7.674, 7.496], [7.779, 2.079, 6.04], [0.487, 0.898, 7.867], [7.118, 8.831, 9.884], [4.516, 2.071, 11.836], [7.997, 10.326, 7.748], [5.934, 3.531, 7.022], [3.774, 6.914, 6.452], [8.77, 4.37, 9.276], [0.651, 2.976, 10.857], [4.459, 10.404, 13.439], [7.532, 3.424, 6.964], [1.51, 4.822, 14.311], [3.947, 5.738, 9.203], [5.308, 9.598, 6.091], [4.627, 8.132, 5.74], [0.841, 7.464, 6.843], [4.285, 0.281, 5.674], [6.602, 0.685, 12.147], [6.826, 0.083, 14.716], [2.723, 7.96, 10.338], [10.102, 1.538, 13.404], [4.343, 5.45, 5.988], [1.555, 6.914, 9.905], [6.444, 5.296, 10.988], [7.429, 4.338, 10.175], [4.831, 8.356, 19.894], [10.425, 1.935, 11.855], [2.538, 5.593, 10.043], [8.519, 1.886, 13.637], [1.712, 0.873, 5.609], [5.68, 4.922, 19.102], [1.45, 6.532, 16.308], [3.791, 3.152, 22.513], [3.774, 9.9, 20.378], [2.988, 2.253, 18.071], [8.992, 8.398, 24.467], [5.613, 8.81, 14.453], [10.289, 3.147, 24.095], [2.377, 8.4, 22.994], [5.041, 3.148, 24.097], [6.512, 10.148, 22.705], [6.772, 1.705, 19.249], [8.552, 2.743, 18.519], [9.041, 6.647, 22.509], [1.32, 1.149, 18.969], [8.991, 1.4, 24.467], [10.288, 6.647, 24.095], [10.29, 10.147, 24.096], [7.626, 1.398, 22.992], [7.181, 9.865, 16.964], [9.657, 7.352, 16.258], [0.632, 7.904, 17.765], [2.872, 10.181, 18.528], [9.041, 10.146, 22.51], [3.743, 8.4, 24.47], [3.652, 6.789, 20.329], [5.188, 9.516, 16.467], [3.742, 4.904, 24.471], [2.376, 4.901, 22.996], [7.889, 6.623, 19.789], [5.06, 0.734, 19.505], [0.933, 4.898, 24.517], [3.742, 1.401, 24.47], [8.992, 4.899, 24.468], [1.264, 6.65, 22.706], [2.347, 7.133, 18.582], [9.042, 3.148, 22.509], [6.185, 8.397, 24.515], [8.985, 0.04, 16.353], [6.514, 3.147, 22.706], [7.808, 1.711, 20.903], [5.04, 10.147, 24.096], [9.492, 3.073, 20.401], [3.557, 8.243, 14.528], [6.184, 1.397, 24.518], [5.518, 3.363, 19.482], [1.263, 3.148, 22.708], [1.263, 10.15, 22.707], [7.627, 4.898, 22.992], [0.974, 9.216, 16.074], [2.376, 1.399, 22.996], [10.47, 5.899, 14.993], [9.465, 5.864, 13.165], [7.626, 8.398, 22.992], [9.757, 9.183, 15.101], [0.536, 2.066, 17.219], [0.352, 9.766, 18.615], [3.791, 10.149, 22.512], [5.04, 6.647, 24.095], [6.512, 6.647, 22.705], [3.792, 6.651, 22.511], [5.858, 5.928, 20.344], [10.206, 1.068, 20.28], [0.934, 8.398, 24.519], [3.77, 3.751, 13.665], [2.528, 1.242, 20.744], [4.25, 0.656, 17.409], [4.181, 5.399, 18.64], [3.282, 1.088, 15.686], [0.934, 1.397, 24.519], [7.624, 8.422, 15.275], [6.184, 4.897, 24.517], [7.224, 7.856, 17.832], [8.91, 8.34, 11.912], [7.395, 6.547, 16.285], [7.857, 10.336, 18.907], [2.465, 8.384, 20.924], [2.442, 9.922, 14.265], [0.874, 3.138, 19.728], [6.314, 1.228, 17.279], [3.464, 6.434, 16.805], [7.306, 6.561, 11.35], [9.676, 7.296, 19.048], [2.684, 5.044, 20.91], [3.233, 3.226, 20.118], [5.754, 4.467, 12.186], [2.176, 2.882, 15.933], [9.365, 9.656, 20.188], [4.319, 10.127, 10.807], [5.591, 6.854, 15.326], [9.667, 4.474, 16.102], [2.659, 5.208, 12.766], [9.209, 2.474, 16.5], [8.428, 4.844, 20.589], [3.396, 4.537, 16.299], [7.66, 8.255, 20.861], [6.076, 2.521, 13.959]]}, "structure_after_r2SCAN": {"cell_angstrom": [10.5, 10.5, 30.0], "elements": "O Si O Si O O O O O O Si O Si O O O O Si O Si O O O Si O O Si O O O O Si Si Si O O Si O Si O O O O O O O Si Si Si O Si O Si Si O Si O O O O Si O Si Si O O O O O O Si O O Hf O O Hf Hf Hf Hf O Hf O O Hf O Hf Hf Hf Hf O Hf O O O Hf O O Hf Hf O O O O O O O O O O O Hf Hf O O O O O Hf O Hf Hf O Hf Hf O O O Hf O O O O O O O Hf O O O O O O O Po O O Po O O Po O O O Lu O Lu Po O O O Po Po O O O O", "tags": "01110011101001001010010001100110000011100011000111010000011110111111101121121222211212222111122112211222212212121121222121121112222112111112121111111111111111111111111", "positions_angstrom": [[3.092, 1.121, 7.847], [2.875, 9.547, 10.838], [5.315, 5.941, 9.955], [7.365, 8.283, 11.386], [2.183, 6.984, 6.055], [3.866, 6.94, 8.096], [10.169, 4.038, 9.966], [2.307, 9.478, 12.305], [1.672, 2.37, 9.646], [9.058, 6.115, 8.765], [5.077, 0.653, 11.871], [5.565, 9.463, 7.688], [1.804, 0.98, 8.812], [0.57, 6.98, 11.13], [3.583, 2.873, 6.033], [0.832, 9.074, 6.694], [10.303, 10.702, 13.475], [8.568, 6.41, 7.254], [1.846, 10.289, 9.839], [7.041, 9.083, 8.25], [3.903, 4.361, 8.33], [1.646, 3.963, 11.749], [1.005, 6.893, 8.367], [4.42, 4.039, 6.815], [9.868, 6.897, 6.365], [0.307, 8.05, 13.663], [7.162, 1.521, 13.447], [9.535, 0.22, 5.686], [8.294, 2.97, 8.315], [0.529, 2.543, 14.419], [6.361, 8.793, 12.523], [8.001, 0.454, 6.219], [0.483, 0.132, 6.421], [3.167, 1.306, 6.242], [6.786, 10.088, 5.481], [8.024, 4.979, 6.632], [10.032, 7.385, 12.37], [7.111, 5.625, 17.912], [5.032, 3.286, 12.768], [7.524, 7.674, 7.496], [7.779, 2.079, 6.04], [0.487, 0.898, 7.867], [7.106, 8.867, 9.864], [4.553, 2.205, 11.659], [7.997, 10.326, 7.748], [5.934, 3.531, 7.022], [3.774, 6.914, 6.452], [8.777, 4.395, 9.269], [0.743, 3.094, 10.732], [4.593, 10.676, 13.347], [7.532, 3.424, 6.964], [1.54, 5.055, 14.248], [3.947, 5.738, 9.203], [5.308, 9.598, 6.091], [4.627, 8.132, 5.74], [0.841, 7.464, 6.843], [4.285, 0.281, 5.674], [6.701, 0.919, 11.975], [7.002, 0.41, 14.564], [2.792, 8.065, 10.188], [10.184, 1.795, 13.271], [4.343, 5.45, 5.988], [1.606, 7.003, 9.881], [6.448, 5.396, 10.957], [7.498, 4.401, 10.264], [5.067, 8.869, 19.716], [10.52, 2.049, 11.703], [2.581, 5.674, 10.078], [8.611, 2.223, 13.448], [1.712, 0.873, 5.609], [5.885, 5.39, 18.942], [1.624, 6.905, 16.203], [4.053, 3.694, 22.34], [4.033, 10.421, 20.232], [3.239, 2.769, 17.84], [9.253, 8.94, 24.294], [5.732, 9.188, 14.447], [10.55, 3.689, 23.923], [2.639, 8.941, 22.822], [5.302, 3.689, 23.924], [6.774, 10.689, 22.532], [7.017, 2.22, 19.098], [8.791, 3.192, 18.35], [9.302, 7.188, 22.337], [1.553, 1.627, 18.811], [9.253, 1.942, 24.294], [10.55, 7.188, 23.922], [10.551, 10.688, 23.923], [7.887, 1.939, 22.819], [7.391, 10.276, 16.929], [9.802, 7.745, 16.213], [0.846, 8.358, 17.678], [3.115, 10.689, 18.365], [9.302, 10.688, 22.337], [4.004, 8.942, 24.298], [3.866, 7.323, 20.155], [5.418, 9.953, 16.424], [4.004, 5.446, 24.298], [2.638, 5.442, 22.823], [8.108, 7.162, 19.698], [5.32, 1.205, 19.299], [1.194, 5.44, 24.345], [4.004, 1.942, 24.297], [9.254, 5.441, 24.295], [1.525, 7.191, 22.534], [2.562, 7.636, 18.436], [9.304, 3.69, 22.336], [6.447, 8.938, 24.342], [9.17, 0.418, 16.225], [6.775, 3.689, 22.534], [8.068, 2.22, 20.73], [5.301, 10.688, 23.924], [9.755, 3.589, 20.248], [3.673, 8.693, 14.715], [6.446, 1.939, 24.345], [5.733, 3.841, 19.362], [1.524, 3.69, 22.535], [1.525, 10.691, 22.534], [7.888, 5.439, 22.819], [1.13, 9.598, 15.847], [2.637, 1.941, 22.823], [10.606, 6.265, 14.979], [9.533, 6.067, 13.164], [7.887, 8.94, 22.819], [9.806, 9.509, 14.968], [0.741, 2.504, 17.055], [0.593, 10.24, 18.456], [4.053, 10.691, 22.339], [5.301, 7.189, 23.923], [6.774, 7.189, 22.532], [4.053, 7.192, 22.338], [6.097, 6.44, 20.138], [10.464, 1.584, 20.119], [1.196, 8.94, 24.346], [3.681, 3.734, 13.566], [2.779, 1.759, 20.546], [4.49, 1.151, 17.277], [4.38, 5.834, 18.464], [3.416, 1.41, 15.549], [1.196, 1.939, 24.347], [7.77, 8.804, 15.223], [6.446, 5.438, 24.345], [7.439, 8.222, 17.768], [8.946, 8.448, 11.787], [7.57, 6.906, 16.222], [8.097, 10.823, 18.791], [2.706, 8.929, 20.745], [2.52, 10.284, 14.278], [1.126, 3.665, 19.519], [6.587, 1.7, 17.109], [3.663, 6.865, 16.626], [7.236, 6.667, 11.437], [9.913, 7.821, 18.978], [2.9, 5.597, 20.737], [3.416, 3.779, 19.933], [5.551, 4.666, 12.092], [2.393, 3.286, 15.768], [9.627, 10.166, 20.083], [4.37, 10.23, 10.738], [5.752, 7.239, 15.302], [9.744, 4.846, 16.038], [2.696, 5.284, 12.718], [9.4, 2.841, 16.376], [8.673, 5.35, 20.402], [3.637, 5.017, 15.948], [7.932, 8.834, 20.7], [6.14, 2.76, 13.78]]}, "run_times": ["melt and quench of 2 cells with the learned potential PET-MAD, 64 runs (167 atoms): 2,198 to 5,566 s each on 4 vCPUs (AMD EPYC, Intel Xeon).", "r²SCAN relaxation, 126 runs (167 atoms): 464 to 2,508 s each on 16 vCPUs (AMD EPYC, Intel Xeon).", "HSE06 single point, 4 runs (167 atoms): 649 to 1,400 s each on 16 vCPUs (AMD EPYC, Intel Xeon)."]}